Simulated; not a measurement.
{"material": "amorphous Sr₀.₇Si₀.₃O₀.₇₉N₀.₃₄ on GaN", "family": "amorphous insulators on GaN and silicon carbide", "design": {"channel": "GaN", "host": "Sr", "guest": "Si", "share": 0.3, "nitrogen": 0.3}, "what": "one cell of amorphous Sr₀.₇Si₀.₃O₀.₇₉N₀.₃₄", "formula": "Sr37N18O42Si16", "method": "Quenched from the melt with the learned potential PET-MAD, which also gave the vibrations, and relaxed with its cell in r²SCAN (our DFT code). The gap with vibrations is from one snapshot, so its difference from the gap at rest is noisy. A gap is at Γ. It passes over one filled level for every 20 anions, and up to as many empty ones that are spread over fewer than ten atoms. The optical permittivity is from r²SCAN in VASP.", "check_against_measurements": {"summary": "Barriers for holes were compared with 18 photoemission values from three groups, mostly of simple oxides on GaN. A change of insulator within one group's values was 0.63 eV off, against 1.03 eV for predicting no change, but among the metal oxides alone it was hardly better than predicting no change. Barriers for electrons failed the same check (1.6 eV off, no better than no change), and oxynitrides, the interface's own dipole and the other properties are unchecked.", "properties": {"barrier for holes": {"bar": "missed, with an error in a change of 0.63 eV, where 0.5 was allowed and predicting no change gives 1.03", "least_change_taken_as_resolved": "0.65 eV"}}, "failed": {"barrier for electrons": "an error in a change of 1.63 eV, against a bar of 0.50 and 1.60 for predicting no change"}}, "known_limit": "Against 12 measured cases on GaN and SiC, ten of this method's conduction edges were within about 0.8 eV, as often high as low. MgO's was about 3 eV too low, and that of an oxide of Al and Ti 1.5 eV too high. So a change in the barrier for electrons between insulators was no better than predicting none.", "caveats": ["By our own rule, a cell is partly crystallised if its cations' strongest Bragg peak is over half a perfect crystal's. Glassy ones have 0.15 to 0.4 of it, and some lie between.", "The hybrid's gaps of these glasses can miss those of real films by about 2 eV either way. Silica's is 9.9 eV against a measured 8.9 (Afanas'ev and Stesmans, 2000), and MgO's barriers on GaN are 2.3 eV for holes and 0.1 for electrons, against a measured 1.2 and 2.8 (Supardan and colleagues, 2019)."], "quench_ps": 13.8, "partly_crystallised": false, "gap_ev": {"r2scan": 2.056, "hse06": 2.845, "dielectric_dependent_pbe0": 3.945, "dielectric_dependent_pbe0_with_vibrations": 4.004}, "cations": {"Si": {"anions_around": 3.938, "median_bond_angstrom": 1.686}, "Sr": {"anions_around": 5.784, "median_bond_angstrom": 2.569}}, "largest_force_left_ev_angstrom": 0.034, "structure_from_learned_potential": {"lattice_angstrom": [[12.434, 0.0, 0.0], [0.0, 12.434, 0.0], [0.0, 0.0, 12.434]], "sites_fractional": [["O", 0.3983, 0.9538, 0.4719], ["O", 0.5416, 0.7968, 0.3655], ["O", 0.5431, 0.9784, 0.2391], ["Sr", 0.8455, 0.0332, 0.2778], ["N", 0.1963, 0.7292, 0.0466], ["Sr", 0.9569, 0.1571, 0.7566], ["Sr", 0.5868, 0.9591, 0.4799], ["Sr", 0.498, 0.514, 0.8389], ["Sr", 0.624, 0.648, 0.0356], ["Sr", 0.2418, 0.1808, 0.6087], ["Sr", 0.0966, 0.8245, 0.1913], ["O", 0.1627, 0.0084, 0.2355], ["N", 0.9338, 0.4516, 0.0829], ["N", 0.5352, 0.8606, 0.7234], ["O", 0.9777, 0.9772, 0.6636], ["Sr", 0.8333, 0.1472, 0.0064], ["Si", 0.2768, 0.9585, 0.5154], ["Sr", 0.9318, 0.2932, 0.3789], ["O", 0.1856, 0.0243, 0.9504], ["Sr", 0.2825, 0.6339, 0.8959], ["O", 0.8504, 0.9638, 0.0996], ["Si", 0.1077, 0.0176, 0.3594], ["Si", 0.0557, 0.4303, 0.1637], ["Sr", 0.6458, 0.9424, 0.0615], ["O", 0.0419, 0.7134, 0.5136], ["N", 0.5828, 0.1514, 0.6718], ["O", 0.0222, 0.4357, 0.7245], ["Sr", 0.352, 0.0263, 0.2923], ["Si", 0.7402, 0.5274, 0.4939], ["Sr", 0.7607, 0.39, 0.1992], ["N", 0.6039, 0.4932, 0.4708], ["O", 0.3491, 0.4875, 0.3186], ["Si", 0.5332, 0.8229, 0.8548], ["O", 0.7975, 0.5937, 0.1953], ["N", 0.3774, 0.8323, 0.2075], ["O", 0.3127, 0.6007, 0.5455], ["Sr", 0.6186, 0.2642, 0.862], ["N", 0.1512, 0.3594, 0.5454], ["Si", 0.0424, 0.3651, 0.6186], ["N", 0.1528, 0.5129, 0.1013], ["O", 0.0412, 0.1856, 0.9373], ["Si", 0.5341, 0.4124, 0.0485], ["N", 0.2569, 0.238, 0.9372], ["O", 0.8142, 0.6194, 0.9849], ["O", 0.1138, 0.3082, 0.1465], ["Sr", 0.4555, 0.6243, 0.4245], ["Sr", 0.1909, 0.2659, 0.339], ["Si", 0.3528, 0.3141, 0.8759], ["Si", 0.8978, 0.914, 0.7449], ["N", 0.2066, 0.0553, 0.4475], ["O", 0.223, 0.8361, 0.5045], ["O", 0.3571, 0.2214, 0.249], ["Sr", 0.0625, 0.6508, 0.7206], ["O", 0.648, 0.1131, 0.9731], ["Sr", 0.4789, 0.3509, 0.3516], ["Sr", 0.3292, 0.4394, 0.636], ["O", 0.6604, 0.8127, 0.9045], ["N", 0.4593, 0.3238, 0.9674], ["Sr", 0.0615, 0.1313, 0.126], ["Sr", 0.5093, 0.1776, 0.1134], ["O", 0.9604, 0.8087, 0.7908], ["O", 0.6413, 0.4473, 0.9688], ["Sr", 0.1413, 0.9217, 0.7727], ["Sr", 0.897, 0.8582, 0.5137], ["Sr", 0.84, 0.4559, 0.881], ["Si", 0.8848, 0.5834, 0.093], ["Sr", 0.7506, 0.3048, 0.6334], ["O", 0.7591, 0.9172, 0.4018], ["O", 0.0748, 0.5957, 0.9132], ["N", 0.7319, 0.5105, 0.6351], ["O", 0.9458, 0.2822, 0.5928], ["Sr", 0.7209, 0.7513, 0.3092], ["O", 0.2205, 0.7483, 0.7603], ["Si", 0.4952, 0.2544, 0.6535], ["O", 0.2823, 0.9815, 0.6449], ["Sr", 0.6841, 0.7181, 0.68], ["O", 0.8428, 0.2121, 0.2055], ["O", 0.0247, 0.1198, 0.3416], ["Sr", 0.3656, 0.7567, 0.6434], ["O", 0.7896, 0.8806, 0.6787], ["O", 0.8645, 0.9949, 0.8433], ["O", 0.4145, 0.2634, 0.5488], ["Sr", 0.1135, 0.3974, 0.919], ["Sr", 0.317, 0.6365, 0.181], ["O", 0.4777, 0.9225, 0.9265], ["N", 0.3079, 0.4369, 0.8347], ["Si", 0.505, 0.8461, 0.2443], ["N", 0.5679, 0.3557, 0.1661], ["Sr", 0.8828, 0.8089, 0.9738], ["O", 0.1548, 0.7085, 0.3369], ["O", 0.5239, 0.596, 0.6557], ["O", 0.152, 0.1313, 0.7692], ["O", 0.8083, 0.2716, 0.8219], ["O", 0.5964, 0.7847, 0.1654], ["Sr", 0.3125, 0.8871, 0.0293], ["Si", 0.1651, 0.1456, 0.9003], ["Sr", 0.9425, 0.5975, 0.3415], ["Si", 0.1189, 0.7877, 0.4358], ["O", 0.7786, 0.6527, 0.4685], ["Si", 0.1001, 0.6304, 0.0427], ["N", 0.9841, 0.6768, 0.1109], ["N", 0.0477, 0.8962, 0.385], ["Sr", 0.6758, 0.0064, 0.7851], ["O", 0.8189, 0.4462, 0.426], ["O", 0.4753, 0.7072, 0.8852], ["Sr", 0.306, 0.3685, 0.1175], ["Sr", 0.4223, 0.0336, 0.7686], ["Si", 0.5934, 0.4912, 0.611], ["O", 0.4005, 0.2407, 0.7611], ["N", 0.5499, 0.3797, 0.6792], ["Sr", 0.188, 0.5318, 0.418], ["N", 0.042, 0.4355, 0.3005], ["O", 0.461, 0.5258, 0.0557]]}, "structure_after_r2scan": {"lattice_angstrom": [[12.746, 0.116, -0.104], [0.116, 12.241, 0.016], [-0.104, 0.016, 12.316]], "sites_fractional": [["O", 0.3945, 0.9528, 0.4677], ["O", 0.5417, 0.8034, 0.3656], ["O", 0.5356, 0.978, 0.2181], ["Sr", 0.8493, 0.026, 0.2799], ["N", 0.1803, 0.7437, 0.0458], ["Sr", 0.9575, 0.147, 0.7662], ["Sr", 0.5816, 0.948, 0.5095], ["Sr", 0.4949, 0.5311, 0.8515], ["Sr", 0.6439, 0.6293, 0.0556], ["Sr", 0.2451, 0.192, 0.6055], ["Sr", 0.0791, 0.8419, 0.1852], ["O", 0.1503, 0.0224, 0.2348], ["N", 0.947, 0.4447, 0.0899], ["N", 0.5318, 0.8665, 0.7163], ["O", 0.9672, 0.9638, 0.673], ["Sr", 0.8279, 0.1182, 0.0002], ["Si", 0.2777, 0.9651, 0.5128], ["Sr", 0.9604, 0.3081, 0.4075], ["O", 0.2347, 0.0183, 0.8988], ["Sr", 0.2579, 0.638, 0.8877], ["O", 0.8428, 0.9382, 0.1027], ["Si", 0.1033, 0.0295, 0.3615], ["Si", 0.0683, 0.4382, 0.1685], ["Sr", 0.6448, 0.9241, 0.0537], ["O", 0.0468, 0.7125, 0.5051], ["N", 0.5806, 0.1541, 0.6638], ["O", 0.0191, 0.4327, 0.746], ["Sr", 0.3444, 0.0222, 0.285], ["Si", 0.747, 0.5275, 0.5028], ["Sr", 0.7722, 0.3729, 0.1936], ["N", 0.6124, 0.5036, 0.4772], ["O", 0.3385, 0.4726, 0.3179], ["Si", 0.5188, 0.8189, 0.8448], ["O", 0.8002, 0.5839, 0.1934], ["N", 0.379, 0.8276, 0.2049], ["O", 0.3322, 0.605, 0.5378], ["Sr", 0.6209, 0.267, 0.8616], ["N", 0.1442, 0.3741, 0.5578], ["Si", 0.0445, 0.3634, 0.639], ["N", 0.1561, 0.522, 0.0991], ["O", 0.0622, 0.1523, 0.9452], ["Si", 0.543, 0.4052, 0.0518], ["N", 0.2635, 0.2399, 0.931], ["O", 0.8225, 0.6093, 0.9838], ["O", 0.1347, 0.3186, 0.1512], ["Sr", 0.4616, 0.6257, 0.4122], ["Sr", 0.2168, 0.2871, 0.3367], ["Si", 0.3581, 0.3184, 0.8763], ["Si", 0.8747, 0.9055, 0.7394], ["N", 0.2062, 0.0642, 0.4453], ["O", 0.2169, 0.845, 0.5084], ["O", 0.37, 0.2204, 0.2472], ["Sr", 0.0422, 0.6444, 0.7139], ["O", 0.6466, 0.1043, 0.9697], ["Sr", 0.4868, 0.3468, 0.3523], ["Sr", 0.3362, 0.4463, 0.6398], ["O", 0.6317, 0.7646, 0.8958], ["N", 0.4639, 0.3225, 0.9683], ["Sr", 0.0409, 0.1622, 0.1404], ["Sr", 0.5129, 0.1654, 0.1143], ["O", 0.905, 0.7779, 0.7659], ["O", 0.6469, 0.4383, 0.9718], ["Sr", 0.1433, 0.9233, 0.7458], ["Sr", 0.8923, 0.8496, 0.5131], ["Sr", 0.8407, 0.4524, 0.866], ["Si", 0.8909, 0.5745, 0.0952], ["Sr", 0.749, 0.2975, 0.6283], ["O", 0.7555, 0.9178, 0.403], ["O", 0.0617, 0.6062, 0.9152], ["N", 0.7384, 0.5079, 0.6455], ["O", 0.9518, 0.2794, 0.6102], ["Sr", 0.7154, 0.7511, 0.3175], ["O", 0.1965, 0.7403, 0.7401], ["Si", 0.4961, 0.2609, 0.6499], ["O", 0.2871, 0.9908, 0.6431], ["Sr", 0.6939, 0.7197, 0.7033], ["O", 0.852, 0.196, 0.1802], ["O", 0.017, 0.1301, 0.3501], ["Sr", 0.3638, 0.7584, 0.6484], ["O", 0.7693, 0.9031, 0.662], ["O", 0.8518, 0.9757, 0.8491], ["O", 0.4142, 0.276, 0.5447], ["Sr", 0.1189, 0.3975, 0.927], ["Sr", 0.2928, 0.6493, 0.1945], ["O", 0.4902, 0.9249, 0.9249], ["N", 0.3128, 0.4457, 0.8401], ["Si", 0.5042, 0.8454, 0.2399], ["N", 0.5792, 0.3454, 0.1697], ["Sr", 0.8953, 0.7941, 0.9691], ["O", 0.1594, 0.7231, 0.3321], ["O", 0.5377, 0.6043, 0.6698], ["O", 0.1455, 0.1539, 0.7583], ["O", 0.8076, 0.2605, 0.8198], ["O", 0.5943, 0.7762, 0.1676], ["Sr", 0.3237, 0.8742, 0.016], ["Si", 0.1807, 0.1423, 0.8891], ["Sr", 0.9429, 0.6018, 0.34], ["Si", 0.1175, 0.7976, 0.4335], ["O", 0.7918, 0.6509, 0.4743], ["Si", 0.0938, 0.6379, 0.0452], ["N", 0.9816, 0.6736, 0.1196], ["N", 0.0424, 0.907, 0.3877], ["Sr", 0.6603, 0.0117, 0.7828], ["O", 0.8215, 0.4378, 0.4385], ["O", 0.424, 0.73, 0.863], ["Sr", 0.3196, 0.3787, 0.1173], ["Sr", 0.4086, 0.0434, 0.7845], ["Si", 0.6008, 0.4978, 0.6194], ["O", 0.4029, 0.2496, 0.7565], ["N", 0.5519, 0.3846, 0.6809], ["Sr", 0.1885, 0.5456, 0.43], ["N", 0.0555, 0.4455, 0.3063], ["O", 0.4769, 0.5238, 0.0614]]}, "run_times": ["r²SCAN and HSE06 on the channel's crystal in our DFT code (4 atoms): 11 s on 16 vCPUs (Intel Xeon).", "melt, quench and vibrations of the glass with PET-MAD, 6 runs (113 atoms): 2,794 to 3,001 s each on 4 vCPUs (AMD EPYC).", "r²SCAN relaxation of the glass in our DFT code, 6 runs (113 atoms): 117 to 831 s each on 16 vCPUs (AMD EPYC, Intel Xeon).", "levels of the glass in our DFT code, once with HSE06 and twice with dielectric-dependent PBE0, 6 runs (113 atoms): 263 to 908 s each on 16 vCPUs (AMD EPYC, Intel Xeon).", "melt and quench of the insulator on the channel with PET-MAD, 10 runs (289 atoms): 838 to 3,584 s each on 16 vCPUs (AMD EPYC, Intel Xeon).", "r²SCAN relaxation of the stack in our DFT code, 10 runs (379 atoms): 391 to 1,205 s each on 16 vCPUs (AMD EPYC, Intel Xeon)."]}